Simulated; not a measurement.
{"formula": "Ru2TiGe", "space_group": "Fm-3m", "property": "relaxed structure and ground state", "method": {"name": "LDA", "program": "dft", "in_general": "The crystal is relaxed with density functional theory in a plane-wave PAW code, using LDA, the local density approximation, with spin. DFT starts from a learned potential's guess (PET-MAD or PET-OMat) where that lies near the starting structure, and from the starting structure too where the guess goes far. A few collinear magnetic orders are tried wherever a moment survives, and the relaxation keeps the starting symmetry unless such an order lowers it. All this is at 0 K, for perfectly ordered crystals, without zero-point energy, spin–orbit coupling, a Hubbard U or long-range dispersion forces.", "caveats": ["Its PAW files were made for PBE, and in tests two programs' LDA formation energies typically differed by 0.01 eV per atom, and by 0.02 in oxides."]}, "values": {"volume_Å3_per_atom": 13.29, "density_g_per_cm3": 10.08, "formation_energy_eV_per_atom": -0.719, "band_gap_eV": 0.0, "magnetic_order": "none"}, "structure": {"cell": {"a": 5.969}, "sites": [["Ru", "8c", 0.25, 0.25, 0.25], ["Ti", "4a", 0, 0, 0], ["Ge", "4b", 0.5, 0.5, 0.5]], "relaxed_in": "LDA", "starting_structure": "a calculated one from the Materials Cloud three-dimensional crystals database, as copied in the data set Massive Atomic Diversity", "before_relaxation": {"space_group": "Fm-3m", "cell": {"a": 6.007}, "sites": [["Ru", "8c", 0.25, 0.25, 0.25], ["Ti", "4a", 0, 0, 0], ["Ge", "4b", 0.5, 0.5, 0.5]]}}, "notes_on_the_results": {"notes": ["Relaxed Ru₂TiGe: space group Fm-3m, 4 atoms in the primitive cell, 13.29 Å³ per atom, 10.08 g/cm³", "Neighbours: Ru has 4 Ge at 2.58 Å, 4 Ti at 2.58 Å and 6 Ru at 2.98 Å. Ti has 8 Ru at 2.58 Å and 6 Ge at 2.98 Å. Ge has 8 Ru at 2.58 Å and 6 Ti at 2.98 Å.", "Formation energy: −0.719 eV per atom, from hcp Ru (space group P6_3/mmc), ω-Ti (space group P6/mmm; LDA puts this form 24 meV per atom lower than hcp Ti) and Ge (space group Fd-3m).", "Magnetism: no moments. No lower state came from starting with parallel spins.", "Band gap (LDA): none, as the valence and conduction bands overlap, by at least 0.31 eV. The density of states at the Fermi level, averaged over about 0.1 eV, is 0.04 per eV per atom."]}, "run_times": {"this_calculation": ["LDA single point, 4 runs (4 atoms): from 3 s (6×6×6 k-mesh, spin-polarised) to 4 s (9×9×9 k-mesh, spin-polarised, light settings) on 4 vCPUs (AMD EPYC), summing to 13 s.", "LDA relaxation, 2 runs (4 atoms): 3 s (9×9×9 k-mesh, 4 steps) and 6 s (16×16×16 k-mesh, 2 steps) on 4 vCPUs (AMD EPYC).", "LDA single point with band energies, 3 runs (4 atoms, 1,024 k-points): from 3 s (bands at 5 k-points) to 6 s (bands at 413 k-points) on 4 vCPUs (AMD EPYC), summing to 13 s.", "Together these used 2.3 vCPU-minutes."]}}